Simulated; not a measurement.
{"material": "amorphous Nb₀.₇B₀.₃O₂.₂ on GaN", "family": "amorphous insulators on GaN and silicon carbide", "design": {"channel": "GaN", "host": "Nb", "guest": "B", "share": 0.3, "nitrogen": 0}, "what": "one periodic stack of amorphous Nb₀.₇B₀.₃O₂.₂ and GaN(0001), with two interfaces", "formula": "Ga120Nb24B10H18N120O84", "method": "Quenched from the melt with the learned potential PET-MAD, and partly relaxed in r²SCAN with the channel's inner planes held. The barriers use this stack's line-up, HSE06 edges for the channel, and dielectric-dependent PBE0 edges for the vibrating glass. The channel is two mirrored halves, whose backs are capped with hydrogen and face each other across a gap.", "check_against_measurements": {"summary": "Barriers for holes were compared with 18 photoemission values from three groups, mostly of simple oxides on GaN. A change of insulator within one group's values was 0.63 eV off, against 1.03 eV for predicting no change, but among the metal oxides alone it was hardly better than predicting no change. Barriers for electrons failed the same check (1.6 eV off, no better than no change), and oxynitrides, the interface's own dipole and the other properties are unchecked.", "properties": {"barrier for holes": {"bar": "missed, with an error in a change of 0.63 eV, where 0.5 was allowed and predicting no change gives 1.03", "least_change_taken_as_resolved": "0.65 eV"}}, "failed": {"barrier for electrons": "an error in a change of 1.63 eV, against a bar of 0.50 and 1.60 for predicting no change"}}, "known_limit": "Against 12 measured cases on GaN and SiC, ten of this method's conduction edges were within about 0.8 eV, as often high as low. MgO's was about 3 eV too low, and that of an oxide of Al and Ti 1.5 eV too high. So a change in the barrier for electrons between insulators was no better than predicting none.", "caveats": ["By our own rule, a cell is partly crystallised if its cations' strongest Bragg peak is over half a perfect crystal's. Glassy ones have 0.15 to 0.4 of it, and some lie between.", "The hybrid's gaps of these glasses can miss those of real films by about 2 eV either way. Silica's is 9.9 eV against a measured 8.9 (Afanas'ev and Stesmans, 2000), and MgO's barriers on GaN are 2.3 eV for holes and 0.1 for electrons, against a measured 1.2 and 2.8 (Supardan and colleagues, 2019)."], "quench_ps": 14.1, "partly_crystallised": false, "strongest_bragg_peak_of_the_cations": 0.226, "barriers_ev": {"electrons": -0.272, "holes": 2.569}, "r2scan_gap_at_one_k_point_ev": 1.199, "largest_force_left_ev_angstrom": 1.049, "structure_from_learned_potential": {"lattice_angstrom": [[9.567, 5.524, 0.0], [-9.567, 5.524, 0.0], [0.0, 0.0, 49.326]], "sites_fractional": [["Ga", 0.9992, 0.5001, 0.5683], ["Ga", 0.1704, 0.8325, 0.5699], ["Ga", 0.001, 0.0003, 0.5686], ["Ga", 0.1675, 0.3378, 0.5674], ["Ga", 0.3352, 0.6728, 0.5691], ["Ga", 0.3364, 0.1704, 0.5693], ["Ga", 0.5017, 0.5087, 0.5695], ["Ga", 0.6672, 0.8358, 0.568], ["Ga", 0.5026, 0.0033, 0.5689], ["Ga", 0.6712, 0.3367, 0.5691], ["Ga", 0.8335, 0.6684, 0.5696], ["Ga", 0.8357, 0.1657, 0.568], ["N", 0.1657, 0.6652, 0.5554], ["N", 0.3355, 0.0036, 0.5565], ["N", 0.169, 0.1692, 0.5555], ["N", 0.3335, 0.5047, 0.5557], ["N", 0.5006, 0.8372, 0.555], ["N", 0.503, 0.3394, 0.5573], ["N", 0.6691, 0.6702, 0.5553], ["N", 0.8361, 0.9991, 0.555], ["N", 0.6693, 0.1696, 0.5555], ["N", 0.8347, 0.504, 0.5555], ["N", 0.0038, 0.8343, 0.5569], ["N", 0.9997, 0.3334, 0.5553], ["Ga", 0.1666, 0.6664, 0.5164], ["Ga", 0.3335, 0.0003, 0.5168], ["Ga", 0.1669, 0.1667, 0.5163], ["Ga", 0.3337, 0.5012, 0.5164], ["Ga", 0.4999, 0.8338, 0.5161], ["Ga", 0.5006, 0.3345, 0.517], ["Ga", 0.6673, 0.6672, 0.5163], ["Ga", 0.8337, 0.9996, 0.516], ["Ga", 0.6669, 0.167, 0.5163], ["Ga", 0.8336, 0.5008, 0.5164], ["Ga", 0.0006, 0.8331, 0.517], ["Ga", 0.9998, 0.3333, 0.516], ["N", 0.0, 0.5, 0.5032], ["N", 0.1667, 0.8333, 0.5032], ["N", 0.0, 0.0, 0.5032], ["N", 0.1667, 0.3333, 0.5032], ["N", 0.3333, 0.6667, 0.5032], ["N", 0.3333, 0.1667, 0.5032], ["N", 0.5, 0.5, 0.5032], ["N", 0.6667, 0.8333, 0.5032], ["N", 0.5, 0.0, 0.5032], ["N", 0.6667, 0.3333, 0.5032], ["N", 0.8333, 0.6667, 0.5032], ["N", 0.8333, 0.1667, 0.5032], ["Ga", 0.0, 0.5, 0.4635], ["Ga", 0.1667, 0.8333, 0.4635], ["Ga", 0.0, 0.0, 0.4635], ["Ga", 0.1667, 0.3333, 0.4635], ["Ga", 0.3333, 0.6667, 0.4635], ["Ga", 0.3333, 0.1667, 0.4635], ["Ga", 0.5, 0.5, 0.4635], ["Ga", 0.6667, 0.8333, 0.4635], ["Ga", 0.5, 0.0, 0.4635], ["Ga", 0.6667, 0.3333, 0.4635], ["Ga", 0.8333, 0.6667, 0.4635], ["Ga", 0.8333, 0.1667, 0.4635], ["N", 0.1667, 0.6667, 0.4505], ["N", 0.3333, 1.0, 0.4505], ["N", 0.1667, 0.1667, 0.4505], ["N", 0.3333, 0.5, 0.4505], ["N", 0.5, 0.8333, 0.4505], ["N", 0.5, 0.3333, 0.4505], ["N", 0.6667, 0.6667, 0.4505], ["N", 0.8333, 1.0, 0.4505], ["N", 0.6667, 0.1667, 0.4505], ["N", 0.8333, 0.5, 0.4505], ["N", 0.0, 0.8333, 0.4505], ["N", 1.0, 0.3333, 0.4505], ["Ga", 0.1667, 0.6667, 0.4109], ["Ga", 0.3333, 1.0, 0.4109], ["Ga", 0.1667, 0.1667, 0.4109], ["Ga", 0.3333, 0.5, 0.4109], ["Ga", 0.5, 0.8333, 0.4109], ["Ga", 0.5, 0.3333, 0.4109], ["Ga", 0.6667, 0.6667, 0.4109], ["Ga", 0.8333, 1.0, 0.4109], ["Ga", 0.6667, 0.1667, 0.4109], ["Ga", 0.8333, 0.5, 0.4109], ["Ga", 0.0, 0.8333, 0.4109], ["Ga", 1.0, 0.3333, 0.4109], ["N", 0.0, 0.5, 0.3979], ["N", 0.1667, 0.8333, 0.3979], ["N", 0.0, 0.0, 0.3979], ["N", 0.1667, 0.3333, 0.3979], ["N", 0.3333, 0.6667, 0.3979], ["N", 0.3333, 0.1667, 0.3979], ["N", 0.5, 0.5, 0.3979], ["N", 0.6667, 0.8333, 0.3979], ["N", 0.5, 0.0, 0.3979], ["N", 0.6667, 0.3333, 0.3979], ["N", 0.8333, 0.6667, 0.3979], ["N", 0.8333, 0.1667, 0.3979], ["Ga", 0.0, 0.5, 0.3582], ["Ga", 0.1667, 0.8333, 0.3582], ["Ga", 0.0, 0.0, 0.3582], ["Ga", 0.1667, 0.3333, 0.3582], ["Ga", 0.3333, 0.6667, 0.3582], ["Ga", 0.3333, 0.1667, 0.3582], ["Ga", 0.5, 0.5, 0.3582], ["Ga", 0.6667, 0.8333, 0.3582], ["Ga", 0.5, 0.0, 0.3582], ["Ga", 0.6667, 0.3333, 0.3582], ["Ga", 0.8333, 0.6667, 0.3582], ["Ga", 0.8333, 0.1667, 0.3582], ["N", 0.1667, 0.6667, 0.3452], ["N", 0.3333, 1.0, 0.3452], ["N", 0.1667, 0.1667, 0.3452], ["N", 0.3333, 0.5, 0.3452], ["N", 0.5, 0.8333, 0.3452], ["N", 0.5, 0.3333, 0.3452], ["N", 0.6667, 0.6667, 0.3452], ["N", 0.8333, 1.0, 0.3452], ["N", 0.6667, 0.1667, 0.3452], ["N", 0.8333, 0.5, 0.3452], ["N", 0.0, 0.8333, 0.3452], ["N", 1.0, 0.3333, 0.3452], ["H", 0.3333, 1.0, 0.3245], ["H", 0.1667, 0.1667, 0.3245], ["H", 0.3333, 0.5, 0.3245], ["H", 0.5, 0.8333, 0.3245], ["H", 0.6667, 0.6667, 0.3245], ["H", 0.6667, 0.1667, 0.3245], ["H", 0.8333, 0.5, 0.3245], ["H", 0.0, 0.8333, 0.3245], ["H", 1.0, 0.3333, 0.3245], ["Ga", 0.9968, 0.5016, 0.9995], ["Ga", 0.1648, 0.8349, 0.9988], ["Ga", 0.9993, 0.9989, 0.0017], ["Ga", 0.1687, 0.3329, 0.9994], ["Ga", 0.3309, 0.6675, 0.0008], ["Ga", 0.33, 0.1639, 0.0003], ["Ga", 0.4988, 0.5002, 0.0016], ["Ga", 0.6672, 0.8359, 0.0012], ["Ga", 0.4931, 0.9984, 0.9984], ["Ga", 0.6646, 0.3341, 0.0002], ["Ga", 0.8306, 0.6682, 0.0038], ["Ga", 0.8307, 0.1663, 0.9996], ["N", 0.1649, 0.6676, 0.0125], ["N", 0.3295, 0.9981, 0.0133], ["N", 0.1659, 0.1672, 0.0139], ["N", 0.331, 0.5003, 0.0133], ["N", 0.4986, 0.836, 0.0128], ["N", 0.4971, 0.3324, 0.0128], ["N", 0.6634, 0.6681, 0.0145], ["N", 0.8327, 0.0016, 0.0132], ["N", 0.6621, 0.165, 0.012], ["N", 0.8297, 0.498, 0.0139], ["N", 0.0011, 0.8348, 0.0144], ["N", 0.0001, 0.3348, 0.0115], ["Ga", 0.1664, 0.6672, 0.0522], ["Ga", 0.3327, 0.9993, 0.0524], ["Ga", 0.1671, 0.1671, 0.0528], ["Ga", 0.3326, 0.4998, 0.0527], ["Ga", 0.4997, 0.8342, 0.0524], ["Ga", 0.4995, 0.3328, 0.0525], ["Ga", 0.666, 0.667, 0.0535], ["Ga", 0.8334, 0.0004, 0.0527], ["Ga", 0.6655, 0.1658, 0.052], ["Ga", 0.833, 0.499, 0.053], ["Ga", 0.0016, 0.8343, 0.0532], ["Ga", 0.0005, 0.3338, 0.0518], ["N", 0.0, 0.5, 0.0656], ["N", 0.1667, 0.8333, 0.0656], ["N", 0.0, 0.0, 0.0656], ["N", 0.1667, 0.3333, 0.0656], ["N", 0.3333, 0.6667, 0.0656], ["N", 0.3333, 0.1667, 0.0656], ["N", 0.5, 0.5, 0.0656], ["N", 0.6667, 0.8333, 0.0656], ["N", 0.5, 0.0, 0.0656], ["N", 0.6667, 0.3333, 0.0656], ["N", 0.8333, 0.6667, 0.0656], ["N", 0.8333, 0.1667, 0.0656], ["Ga", 0.0, 0.5, 0.1053], ["Ga", 0.1667, 0.8333, 0.1053], ["Ga", 0.0, 0.0, 0.1053], ["Ga", 0.1667, 0.3333, 0.1053], ["Ga", 0.3333, 0.6667, 0.1053], ["Ga", 0.3333, 0.1667, 0.1053], ["Ga", 0.5, 0.5, 0.1053], ["Ga", 0.6667, 0.8333, 0.1053], ["Ga", 0.5, 0.0, 0.1053], ["Ga", 0.6667, 0.3333, 0.1053], ["Ga", 0.8333, 0.6667, 0.1053], ["Ga", 0.8333, 0.1667, 0.1053], ["N", 0.1667, 0.6667, 0.1183], ["N", 0.3333, 1.0, 0.1183], ["N", 0.1667, 0.1667, 0.1183], ["N", 0.3333, 0.5, 0.1183], ["N", 0.5, 0.8333, 0.1183], ["N", 0.5, 0.3333, 0.1183], ["N", 0.6667, 0.6667, 0.1183], ["N", 0.8333, 1.0, 0.1183], ["N", 0.6667, 0.1667, 0.1183], ["N", 0.8333, 0.5, 0.1183], ["N", 0.0, 0.8333, 0.1183], ["N", 1.0, 0.3333, 0.1183], ["Ga", 0.1667, 0.6667, 0.158], ["Ga", 0.3333, 1.0, 0.158], ["Ga", 0.1667, 0.1667, 0.158], ["Ga", 0.3333, 0.5, 0.158], ["Ga", 0.5, 0.8333, 0.158], ["Ga", 0.5, 0.3333, 0.158], ["Ga", 0.6667, 0.6667, 0.158], ["Ga", 0.8333, 1.0, 0.158], ["Ga", 0.6667, 0.1667, 0.158], ["Ga", 0.8333, 0.5, 0.158], ["Ga", 0.0, 0.8333, 0.158], ["Ga", 1.0, 0.3333, 0.158], ["N", 0.0, 0.5, 0.1709], ["N", 0.1667, 0.8333, 0.1709], ["N", 0.0, 0.0, 0.1709], ["N", 0.1667, 0.3333, 0.1709], ["N", 0.3333, 0.6667, 0.1709], ["N", 0.3333, 0.1667, 0.1709], ["N", 0.5, 0.5, 0.1709], ["N", 0.6667, 0.8333, 0.1709], ["N", 0.5, 0.0, 0.1709], ["N", 0.6667, 0.3333, 0.1709], ["N", 0.8333, 0.6667, 0.1709], ["N", 0.8333, 0.1667, 0.1709], ["Ga", 0.0, 0.5, 0.2106], ["Ga", 0.1667, 0.8333, 0.2106], ["Ga", 0.0, 0.0, 0.2106], ["Ga", 0.1667, 0.3333, 0.2106], ["Ga", 0.3333, 0.6667, 0.2106], ["Ga", 0.3333, 0.1667, 0.2106], ["Ga", 0.5, 0.5, 0.2106], ["Ga", 0.6667, 0.8333, 0.2106], ["Ga", 0.5, 0.0, 0.2106], ["Ga", 0.6667, 0.3333, 0.2106], ["Ga", 0.8333, 0.6667, 0.2106], ["Ga", 0.8333, 0.1667, 0.2106], ["N", 0.1667, 0.6667, 0.2236], ["N", 0.3333, 1.0, 0.2236], ["N", 0.1667, 0.1667, 0.2236], ["N", 0.3333, 0.5, 0.2236], ["N", 0.5, 0.8333, 0.2236], ["N", 0.5, 0.3333, 0.2236], ["N", 0.6667, 0.6667, 0.2236], ["N", 0.8333, 1.0, 0.2236], ["N", 0.6667, 0.1667, 0.2236], ["N", 0.8333, 0.5, 0.2236], ["N", 0.0, 0.8333, 0.2236], ["N", 1.0, 0.3333, 0.2236], ["H", 0.3333, 1.0, 0.2443], ["H", 0.1667, 0.1667, 0.2443], ["H", 0.3333, 0.5, 0.2443], ["H", 0.5, 0.8333, 0.2443], ["H", 0.6667, 0.6667, 0.2443], ["H", 0.6667, 0.1667, 0.2443], ["H", 0.8333, 0.5, 0.2443], ["H", 0.0, 0.8333, 0.2443], ["H", 1.0, 0.3333, 0.2443], ["O", 0.9812, 0.5332, 0.9633], ["B", 0.1245, 0.2549, 0.6814], ["Nb", 0.8456, 0.4035, 0.6316], ["B", 0.1682, 0.7446, 0.785], ["O", 0.7461, 0.2143, 0.6474], ["O", 0.1847, 0.3934, 0.6836], ["O", 0.5399, 0.6233, 0.8041], ["O", 0.9682, 0.3574, 0.7838], ["O", 0.4168, 0.7743, 0.8058], ["O", 0.7774, 0.391, 0.8112], ["Nb", 0.1103, 0.7088, 0.7235], ["Nb", 0.3565, 0.0379, 0.9352], ["Nb", 0.1337, 0.152, 0.9421], ["O", 0.7009, 0.0209, 0.9111], ["O", 0.4271, 0.0087, 0.7495], ["O", 0.312, 0.1425, 0.9631], ["O", 0.0276, 0.1676, 0.7007], ["O", 0.1668, 0.3265, 0.6051], ["O", 0.6017, 0.887, 0.6506], ["B", 0.8338, 0.5624, 0.6974], ["O", 0.7288, 0.8381, 0.8383], ["O", 0.007, 0.1712, 0.9183], ["O", 0.4916, 0.6397, 0.9094], ["O", 0.5448, 0.4147, 0.8102], ["O", 0.143, 0.8264, 0.9611], ["Nb", 0.0971, 0.8172, 0.8895], ["O", 0.4994, 0.5647, 0.6045], ["O", 0.2351, 0.7229, 0.6456], ["O", 0.7047, 0.3489, 0.6056], ["O", 0.5558, 0.2257, 0.8492], ["O", 0.2222, 0.6672, 0.7023], ["B", 0.5472, 0.5142, 0.7931], ["O", 0.5267, 0.0269, 0.6062], ["O", 0.2242, 0.0971, 0.9171], ["O", 0.0966, 0.2712, 0.8437], ["O", 0.7176, 0.4626, 0.7016], ["O", 0.2663, 0.3534, 0.8792], ["O", 0.6213, 0.9081, 0.7643], ["Nb", 0.2042, 0.5684, 0.6677], ["O", 0.6919, 0.6734, 0.6449], ["O", 0.2473, 0.7359, 0.7642], ["O", 0.04, 0.6257, 0.9082], ["O", 0.0691, 0.9405, 0.8119], ["O", 0.6562, 0.3411, 0.9626], ["O", 0.5612, 0.5, 0.7659], ["O", 0.6497, 0.8531, 0.6044], ["Nb", 0.8886, 0.8202, 0.8304], ["B", 0.1457, 0.3396, 0.8687], ["O", 0.1944, 0.8164, 0.6059], ["O", 0.1956, 0.3169, 0.9627], ["B", 0.7775, 0.6345, 0.6313], ["O", 0.0885, 0.6848, 0.8606], ["O", 0.0116, 0.012, 0.9644], ["O", 0.0361, 0.6503, 0.7926], ["O", 0.7939, 0.1701, 0.8408], ["O", 0.6516, 0.8279, 0.9635], ["O", 0.3503, 0.6654, 0.9631], ["Nb", 0.1684, 0.1797, 0.6217], ["O", 0.9854, 0.5577, 0.7442], ["Nb", 0.3125, 0.0964, 0.7462], ["O", 0.9943, 0.8685, 0.8625], ["Nb", 0.6687, 0.4245, 0.8384], ["Nb", 0.4529, 0.8978, 0.7758], ["O", 0.4237, 0.6172, 0.8568], ["Nb", 0.9684, 0.677, 0.9457], ["O", 0.3239, 0.1833, 0.607], ["O", 0.4732, 0.2752, 0.7464], ["O", 0.0067, 0.4462, 0.8367], ["O", 0.5456, 0.0565, 0.8004], ["O", 0.8133, 0.3272, 0.9129], ["O", 0.7141, 0.4069, 0.7605], ["Nb", 0.5446, 0.6992, 0.6315], ["Nb", 0.5052, 0.6737, 0.9478], ["O", 0.7839, 0.5528, 0.923], ["Nb", 0.5262, 0.7396, 0.8316], ["B", 0.2562, 0.752, 0.6182], ["Nb", 0.9896, 0.5088, 0.8762], ["O", 0.2388, 0.877, 0.7975], ["O", 0.8196, 0.1647, 0.9627], ["Nb", 0.456, 0.4864, 0.887], ["O", 0.1513, 0.1899, 0.6602], ["O", 0.0199, 0.4645, 0.6575], ["B", 0.0521, 0.1133, 0.7228], ["O", 0.8128, 0.6348, 0.8281], ["O", 0.4454, 0.9884, 0.962], ["O", 0.9846, 0.4755, 0.6052], ["O", 0.8055, 0.4514, 0.8672], ["O", 0.8225, 0.6787, 0.606], ["O", 0.5136, 0.1642, 0.9177], ["O", 0.5092, 0.3957, 0.911], ["Nb", 0.9615, 0.2826, 0.8213], ["O", 0.3416, 0.7085, 0.6058], ["O", 0.9919, 0.8213, 0.917], ["Nb", 0.6715, 0.0417, 0.6269], ["Nb", 0.8352, 0.1702, 0.9253], ["O", 0.9623, 0.6716, 0.6978], ["Nb", 0.8204, 0.9667, 0.7708], ["Nb", 0.6673, 0.3671, 0.9262], ["O", 0.2504, 0.0825, 0.7816], ["Nb", 0.89, 0.4703, 0.7789], ["O", 0.528, 0.9178, 0.8501], ["O", 0.8308, 0.1344, 0.6045], ["O", 0.1756, 0.8956, 0.7322], ["O", 0.0256, 0.0227, 0.6061], ["O", 0.3822, 0.5979, 0.6538], ["O", 0.8169, 0.5495, 0.6452], ["B", 0.5864, 0.3954, 0.7568], ["O", 0.5916, 0.5098, 0.8617], ["O", 0.2768, 0.9043, 0.9035], ["O", 0.0768, 0.3952, 0.8823], ["O", 0.829, 0.8284, 0.7876], ["B", 0.1812, 0.9649, 0.7982], ["O", 0.1849, 0.1385, 0.7286], ["O", 0.943, 0.0336, 0.7408], ["Nb", 0.6001, 0.0913, 0.8366], ["O", 0.5115, 0.5297, 0.9644], ["O", 0.8922, 0.1007, 0.7966], ["O", 0.8438, 0.6937, 0.9674]]}, "structure_after_r2scan": {"lattice_angstrom": [[9.567, 5.524, 0.0], [-9.567, 5.524, 0.0], [0.0, 0.0, 49.326]], "sites_fractional": [["Ga", 0.9987, 0.4992, 0.5682], ["Ga", 0.1705, 0.8322, 0.5694], ["Ga", 0.001, 0.0005, 0.5686], ["Ga", 0.1675, 0.3376, 0.567], ["Ga", 0.3352, 0.6724, 0.5685], ["Ga", 0.3367, 0.1702, 0.5686], ["Ga", 0.5021, 0.5087, 0.5689], ["Ga", 0.6676, 0.8363, 0.5678], ["Ga", 0.5028, 0.0032, 0.5686], ["Ga", 0.6711, 0.3365, 0.5687], ["Ga", 0.8333, 0.6678, 0.5697], ["Ga", 0.8354, 0.1655, 0.568], ["N", 0.1655, 0.6646, 0.5553], ["N", 0.3357, 0.0033, 0.5563], ["N", 0.1689, 0.1689, 0.5554], ["N", 0.3338, 0.5046, 0.5556], ["N", 0.5011, 0.8373, 0.5549], ["N", 0.5033, 0.3395, 0.5571], ["N", 0.67, 0.6709, 0.5554], ["N", 0.8365, 0.9998, 0.5551], ["N", 0.6694, 0.1694, 0.5554], ["N", 0.8347, 0.5038, 0.5555], ["N", 0.0033, 0.834, 0.5571], ["N", 0.9995, 0.333, 0.5552], ["Ga", 0.1665, 0.6662, 0.5162], ["Ga", 0.3337, 0.0003, 0.5166], ["Ga", 0.1668, 0.1666, 0.5161], ["Ga", 0.3336, 0.5011, 0.5162], ["Ga", 0.5001, 0.834, 0.516], ["Ga", 0.5007, 0.3345, 0.5168], ["Ga", 0.6675, 0.6674, 0.5163], ["Ga", 0.8338, 0.9998, 0.516], ["Ga", 0.6669, 0.1669, 0.5162], ["Ga", 0.8336, 0.5009, 0.5163], ["Ga", 0.0003, 0.833, 0.517], ["Ga", 0.9997, 0.3333, 0.516], ["N", 0.0, 0.5, 0.5032], ["N", 0.1667, 0.8333, 0.5032], ["N", 0.0, 0.0, 0.5032], ["N", 0.1667, 0.3333, 0.5032], ["N", 0.3333, 0.6667, 0.5032], ["N", 0.3333, 0.1667, 0.5032], ["N", 0.5, 0.5, 0.5032], ["N", 0.6667, 0.8333, 0.5032], ["N", 0.5, 0.0, 0.5032], ["N", 0.6667, 0.3333, 0.5032], ["N", 0.8333, 0.6667, 0.5032], ["N", 0.8333, 0.1667, 0.5032], ["Ga", 0.0, 0.5, 0.4635], ["Ga", 0.1667, 0.8333, 0.4635], ["Ga", 0.0, 0.0, 0.4635], ["Ga", 0.1667, 0.3333, 0.4635], ["Ga", 0.3333, 0.6667, 0.4635], ["Ga", 0.3333, 0.1667, 0.4635], ["Ga", 0.5, 0.5, 0.4635], ["Ga", 0.6667, 0.8333, 0.4635], ["Ga", 0.5, 0.0, 0.4635], ["Ga", 0.6667, 0.3333, 0.4635], ["Ga", 0.8333, 0.6667, 0.4635], ["Ga", 0.8333, 0.1667, 0.4635], ["N", 0.1667, 0.6667, 0.4505], ["N", 0.3333, 1.0, 0.4505], ["N", 0.1667, 0.1667, 0.4505], ["N", 0.3333, 0.5, 0.4505], ["N", 0.5, 0.8333, 0.4505], ["N", 0.5, 0.3333, 0.4505], ["N", 0.6667, 0.6667, 0.4505], ["N", 0.8333, 1.0, 0.4505], ["N", 0.6667, 0.1667, 0.4505], ["N", 0.8333, 0.5, 0.4505], ["N", 0.0, 0.8333, 0.4505], ["N", 1.0, 0.3333, 0.4505], ["Ga", 0.1667, 0.6667, 0.4109], ["Ga", 0.3333, 1.0, 0.4109], ["Ga", 0.1667, 0.1667, 0.4109], ["Ga", 0.3333, 0.5, 0.4109], ["Ga", 0.5, 0.8333, 0.4109], ["Ga", 0.5, 0.3333, 0.4109], ["Ga", 0.6667, 0.6667, 0.4109], ["Ga", 0.8333, 1.0, 0.4109], ["Ga", 0.6667, 0.1667, 0.4109], ["Ga", 0.8333, 0.5, 0.4109], ["Ga", 0.0, 0.8333, 0.4109], ["Ga", 1.0, 0.3333, 0.4109], ["N", 0.0, 0.5, 0.3979], ["N", 0.1667, 0.8333, 0.3979], ["N", 0.0, 0.0, 0.3979], ["N", 0.1667, 0.3333, 0.3979], ["N", 0.3333, 0.6667, 0.3979], ["N", 0.3333, 0.1667, 0.3979], ["N", 0.5, 0.5, 0.3979], ["N", 0.6667, 0.8333, 0.3979], ["N", 0.5, 0.0, 0.3979], ["N", 0.6667, 0.3333, 0.3979], ["N", 0.8333, 0.6667, 0.3979], ["N", 0.8333, 0.1667, 0.3979], ["Ga", 0.0, 0.5, 0.3582], ["Ga", 0.1667, 0.8333, 0.3582], ["Ga", 0.0, 0.0, 0.3582], ["Ga", 0.1667, 0.3333, 0.3582], ["Ga", 0.3333, 0.6667, 0.3582], ["Ga", 0.3333, 0.1667, 0.3582], ["Ga", 0.5, 0.5, 0.3582], ["Ga", 0.6667, 0.8333, 0.3582], ["Ga", 0.5, 0.0, 0.3582], ["Ga", 0.6667, 0.3333, 0.3582], ["Ga", 0.8333, 0.6667, 0.3582], ["Ga", 0.8333, 0.1667, 0.3582], ["N", 0.1667, 0.6667, 0.3452], ["N", 0.3333, 1.0, 0.3452], ["N", 0.1667, 0.1667, 0.3452], ["N", 0.3333, 0.5, 0.3452], ["N", 0.5, 0.8333, 0.3452], ["N", 0.5, 0.3333, 0.3452], ["N", 0.6667, 0.6667, 0.3452], ["N", 0.8333, 1.0, 0.3452], ["N", 0.6667, 0.1667, 0.3452], ["N", 0.8333, 0.5, 0.3452], ["N", 0.0, 0.8333, 0.3452], ["N", 1.0, 0.3333, 0.3452], ["H", 0.3333, 1.0, 0.3245], ["H", 0.1667, 0.1667, 0.3245], ["H", 0.3333, 0.5, 0.3245], ["H", 0.5, 0.8333, 0.3245], ["H", 0.6667, 0.6667, 0.3245], ["H", 0.6667, 0.1667, 0.3245], ["H", 0.8333, 0.5, 0.3245], ["H", 0.0, 0.8333, 0.3245], ["H", 1.0, 0.3333, 0.3245], ["Ga", 0.998, 0.4987, 0.0008], ["Ga", 0.1625, 0.8308, 0.9984], ["Ga", 0.9968, 0.9963, 0.0026], ["Ga", 0.1656, 0.3297, 0.9992], ["Ga", 0.3339, 0.6684, 0.9993], ["Ga", 0.3267, 0.1614, 0.9996], ["Ga", 0.4997, 0.5025, 0.999], ["Ga", 0.6683, 0.8333, 0.0027], ["Ga", 0.4945, 0.9972, 0.0002], ["Ga", 0.6631, 0.3314, 0.0004], ["Ga", 0.8312, 0.6649, 0.0015], ["Ga", 0.8281, 0.1622, 0.0009], ["N", 0.1672, 0.6668, 0.0124], ["N", 0.3275, 0.9967, 0.0131], ["N", 0.1646, 0.1654, 0.0136], ["N", 0.3304, 0.4988, 0.0118], ["N", 0.4994, 0.8338, 0.0134], ["N", 0.4945, 0.332, 0.0116], ["N", 0.6652, 0.6636, 0.014], ["N", 0.833, 0.0003, 0.0144], ["N", 0.6618, 0.1643, 0.013], ["N", 0.8297, 0.4959, 0.0135], ["N", 0.9992, 0.8311, 0.0137], ["N", 0.9985, 0.3307, 0.012], ["Ga", 0.1675, 0.6677, 0.0522], ["Ga", 0.332, 0.9993, 0.0524], ["Ga", 0.167, 0.167, 0.0529], ["Ga", 0.333, 0.5001, 0.052], ["Ga", 0.4994, 0.8337, 0.0528], ["Ga", 0.4988, 0.3332, 0.052], ["Ga", 0.6665, 0.6658, 0.0531], ["Ga", 0.8335, 0.0003, 0.0535], ["Ga", 0.6656, 0.1661, 0.0526], ["Ga", 0.8327, 0.4994, 0.0529], ["Ga", 0.0007, 0.833, 0.0529], ["Ga", 0.0003, 0.3329, 0.0522], ["N", 0.0, 0.5, 0.0656], ["N", 0.1667, 0.8333, 0.0656], ["N", 0.0, 0.0, 0.0656], ["N", 0.1667, 0.3333, 0.0656], ["N", 0.3333, 0.6667, 0.0656], ["N", 0.3333, 0.1667, 0.0656], ["N", 0.5, 0.5, 0.0656], ["N", 0.6667, 0.8333, 0.0656], ["N", 0.5, 0.0, 0.0656], ["N", 0.6667, 0.3333, 0.0656], ["N", 0.8333, 0.6667, 0.0656], ["N", 0.8333, 0.1667, 0.0656], ["Ga", 0.0, 0.5, 0.1053], ["Ga", 0.1667, 0.8333, 0.1053], ["Ga", 0.0, 0.0, 0.1053], ["Ga", 0.1667, 0.3333, 0.1053], ["Ga", 0.3333, 0.6667, 0.1053], ["Ga", 0.3333, 0.1667, 0.1053], ["Ga", 0.5, 0.5, 0.1053], ["Ga", 0.6667, 0.8333, 0.1053], ["Ga", 0.5, 0.0, 0.1053], ["Ga", 0.6667, 0.3333, 0.1053], ["Ga", 0.8333, 0.6667, 0.1053], ["Ga", 0.8333, 0.1667, 0.1053], ["N", 0.1667, 0.6667, 0.1183], ["N", 0.3333, 1.0, 0.1183], ["N", 0.1667, 0.1667, 0.1183], ["N", 0.3333, 0.5, 0.1183], ["N", 0.5, 0.8333, 0.1183], ["N", 0.5, 0.3333, 0.1183], ["N", 0.6667, 0.6667, 0.1183], ["N", 0.8333, 1.0, 0.1183], ["N", 0.6667, 0.1667, 0.1183], ["N", 0.8333, 0.5, 0.1183], ["N", 0.0, 0.8333, 0.1183], ["N", 1.0, 0.3333, 0.1183], ["Ga", 0.1667, 0.6667, 0.158], ["Ga", 0.3333, 1.0, 0.158], ["Ga", 0.1667, 0.1667, 0.158], ["Ga", 0.3333, 0.5, 0.158], ["Ga", 0.5, 0.8333, 0.158], ["Ga", 0.5, 0.3333, 0.158], ["Ga", 0.6667, 0.6667, 0.158], ["Ga", 0.8333, 1.0, 0.158], ["Ga", 0.6667, 0.1667, 0.158], ["Ga", 0.8333, 0.5, 0.158], ["Ga", 0.0, 0.8333, 0.158], ["Ga", 1.0, 0.3333, 0.158], ["N", 0.0, 0.5, 0.1709], ["N", 0.1667, 0.8333, 0.1709], ["N", 0.0, 0.0, 0.1709], ["N", 0.1667, 0.3333, 0.1709], ["N", 0.3333, 0.6667, 0.1709], ["N", 0.3333, 0.1667, 0.1709], ["N", 0.5, 0.5, 0.1709], ["N", 0.6667, 0.8333, 0.1709], ["N", 0.5, 0.0, 0.1709], ["N", 0.6667, 0.3333, 0.1709], ["N", 0.8333, 0.6667, 0.1709], ["N", 0.8333, 0.1667, 0.1709], ["Ga", 0.0, 0.5, 0.2106], ["Ga", 0.1667, 0.8333, 0.2106], ["Ga", 0.0, 0.0, 0.2106], ["Ga", 0.1667, 0.3333, 0.2106], ["Ga", 0.3333, 0.6667, 0.2106], ["Ga", 0.3333, 0.1667, 0.2106], ["Ga", 0.5, 0.5, 0.2106], ["Ga", 0.6667, 0.8333, 0.2106], ["Ga", 0.5, 0.0, 0.2106], ["Ga", 0.6667, 0.3333, 0.2106], ["Ga", 0.8333, 0.6667, 0.2106], ["Ga", 0.8333, 0.1667, 0.2106], ["N", 0.1667, 0.6667, 0.2236], ["N", 0.3333, 1.0, 0.2236], ["N", 0.1667, 0.1667, 0.2236], ["N", 0.3333, 0.5, 0.2236], ["N", 0.5, 0.8333, 0.2236], ["N", 0.5, 0.3333, 0.2236], ["N", 0.6667, 0.6667, 0.2236], ["N", 0.8333, 1.0, 0.2236], ["N", 0.6667, 0.1667, 0.2236], ["N", 0.8333, 0.5, 0.2236], ["N", 0.0, 0.8333, 0.2236], ["N", 1.0, 0.3333, 0.2236], ["H", 0.3333, 1.0, 0.2443], ["H", 0.1667, 0.1667, 0.2443], ["H", 0.3333, 0.5, 0.2443], ["H", 0.5, 0.8333, 0.2443], ["H", 0.6667, 0.6667, 0.2443], ["H", 0.6667, 0.1667, 0.2443], ["H", 0.8333, 0.5, 0.2443], ["H", 0.0, 0.8333, 0.2443], ["H", 1.0, 0.3333, 0.2443], ["O", 0.9983, 0.5182, 0.9639], ["B", 0.1447, 0.2651, 0.6814], ["Nb", 0.8396, 0.3949, 0.631], ["B", 0.2054, 0.7742, 0.7831], ["O", 0.7404, 0.2091, 0.6481], ["O", 0.1957, 0.4019, 0.6846], ["O", 0.5845, 0.6421, 0.802], ["O", 0.0234, 0.3936, 0.7806], ["O", 0.4537, 0.7906, 0.8039], ["O", 0.8419, 0.4006, 0.812], ["Nb", 0.151, 0.741, 0.7241], ["Nb", 0.3395, 0.0099, 0.9389], ["Nb", 0.1103, 0.1334, 0.9421], ["O", 0.6463, 0.9271, 0.9202], ["O", 0.4692, 0.0334, 0.7497], ["O", 0.2876, 0.1261, 0.9623], ["O", 0.0568, 0.1734, 0.7014], ["O", 0.1675, 0.3266, 0.6048], ["O", 0.5997, 0.8829, 0.6506], ["B", 0.8489, 0.6097, 0.7092], ["O", 0.7643, 0.8554, 0.8361], ["O", 0.9682, 0.1276, 0.9186], ["O", 0.5105, 0.6349, 0.9084], ["O", 0.6321, 0.4585, 0.8086], ["O", 0.1472, 0.8179, 0.9604], ["Nb", 0.1157, 0.8912, 0.891], ["O", 0.5008, 0.5642, 0.604], ["O", 0.2324, 0.7201, 0.6448], ["O", 0.699, 0.3432, 0.6055], ["O", 0.6156, 0.2527, 0.8481], ["O", 0.2376, 0.6896, 0.7001], ["B", 0.6103, 0.5432, 0.7912], ["O", 0.526, 0.0239, 0.6061], ["O", 0.1886, 0.0625, 0.9139], ["O", 0.1331, 0.3073, 0.8402], ["O", 0.7303, 0.52, 0.7164], ["O", 0.3085, 0.3596, 0.8735], ["O", 0.66, 0.926, 0.7622], ["Nb", 0.2055, 0.5677, 0.6665], ["O", 0.69, 0.6681, 0.6448], ["O", 0.2786, 0.7606, 0.7618], ["O", 0.0624, 0.5991, 0.91], ["O", 0.1176, 0.9652, 0.8116], ["O", 0.6447, 0.3185, 0.963], ["O", 0.6125, 0.5246, 0.7639], ["O", 0.653, 0.8532, 0.6044], ["Nb", 0.9312, 0.8487, 0.8284], ["B", 0.1997, 0.3761, 0.8637], ["O", 0.1956, 0.8168, 0.6054], ["O", 0.1673, 0.2957, 0.9619], ["B", 0.7741, 0.6248, 0.6317], ["O", 0.1359, 0.7564, 0.8652], ["O", 0.9961, 0.9969, 0.9648], ["O", 0.07, 0.686, 0.7897], ["O", 0.8485, 0.202, 0.842], ["O", 0.6785, 0.8281, 0.9658], ["O", 0.371, 0.6887, 0.962], ["Nb", 0.1707, 0.1804, 0.6211], ["O", 0.025, 0.5748, 0.7426], ["Nb", 0.3593, 0.1288, 0.7453], ["O", 0.0212, 0.9269, 0.8618], ["Nb", 0.7348, 0.4542, 0.8395], ["Nb", 0.4967, 0.9211, 0.7744], ["O", 0.4712, 0.6278, 0.8545], ["Nb", 0.9798, 0.6476, 0.9432], ["O", 0.3246, 0.1826, 0.6064], ["O", 0.5223, 0.3038, 0.7424], ["O", 0.0866, 0.5106, 0.8328], ["O", 0.594, 0.0734, 0.799], ["O", 0.7494, 0.2348, 0.9133], ["O", 0.7564, 0.4188, 0.7604], ["Nb", 0.5459, 0.6982, 0.6309], ["Nb", 0.5274, 0.7025, 0.9457], ["O", 0.8048, 0.5078, 0.9224], ["Nb", 0.5662, 0.7555, 0.8292], ["B", 0.2571, 0.7518, 0.6174], ["Nb", 0.0683, 0.5682, 0.874], ["O", 0.2847, 0.9032, 0.7963], ["O", 0.802, 0.1351, 0.9642], ["Nb", 0.49, 0.494, 0.8853], ["O", 0.1674, 0.2032, 0.6594], ["O", 0.0237, 0.4584, 0.6568], ["B", 0.0913, 0.1347, 0.7242], ["O", 0.8739, 0.6656, 0.8298], ["O", 0.4513, 0.9844, 0.9637], ["O", 0.9798, 0.4721, 0.605], ["O", 0.8758, 0.4775, 0.8661], ["O", 0.82, 0.6651, 0.6063], ["O", 0.4786, 0.145, 0.919], ["O", 0.5264, 0.3933, 0.9103], ["Nb", 0.0031, 0.3365, 0.8193], ["O", 0.3433, 0.7092, 0.6053], ["O", 0.9741, 0.7841, 0.9127], ["Nb", 0.6699, 0.0387, 0.6269], ["Nb", 0.7854, 0.0972, 0.9279], ["O", 0.9769, 0.7081, 0.7046], ["Nb", 0.8581, 0.9936, 0.7709], ["Nb", 0.6552, 0.3334, 0.9263], ["O", 0.3031, 0.1131, 0.7816], ["Nb", 0.9355, 0.4978, 0.7765], ["O", 0.5803, 0.942, 0.8482], ["O", 0.8297, 0.1392, 0.6048], ["O", 0.2272, 0.9339, 0.7301], ["O", 0.0238, 0.0234, 0.6062], ["O", 0.3798, 0.5941, 0.6522], ["O", 0.8084, 0.537, 0.6463], ["B", 0.6409, 0.427, 0.7515], ["O", 0.6413, 0.5173, 0.8631], ["O", 0.2665, 0.8805, 0.9096], ["O", 0.1631, 0.4578, 0.8782], ["O", 0.8737, 0.8578, 0.7883], ["B", 0.2302, 0.9941, 0.7976], ["O", 0.2268, 0.1719, 0.7307], ["O", 0.9858, 0.0534, 0.7424], ["Nb", 0.6583, 0.1174, 0.8353], ["O", 0.5139, 0.5452, 0.9622], ["O", 0.9134, 0.1314, 0.795], ["O", 0.8528, 0.6648, 0.9649]]}, "definitions": "The barrier for holes is the channel's valence edge less the insulator's, and that for electrons is the insulator's conduction edge less the channel's. By our own rule, the glass's valence edge passes over one filled level for every 20 anions, which in oxides usually puts it 0.2 to 0.7 eV under the highest, and with nitrogen can put it further. Its conduction edge passes over up to as many empty levels that are spread over fewer than ten atoms.", "run_times": ["r²SCAN and HSE06 on the channel's crystal (4 atoms): 11 s on 16 vCPUs (Intel Xeon).", "melt, quench and vibrations of the glass with PET-MAD, 6 runs (109 atoms): 901 to 1,886 s each on 4 vCPUs (AMD EPYC, Intel Xeon).", "r²SCAN relaxation of the glass in the DFT code, 6 runs (109 atoms): 312 to 1,096 s each on 16 vCPUs (AMD EPYC, Intel Xeon).", "levels of the glass in the DFT code, once with HSE06 and twice with dielectric-dependent PBE0, 6 runs (109 atoms): 533 to 771 s each on 16 vCPUs (AMD EPYC, Intel Xeon).", "melt and quench of the insulator on the channel with PET-MAD, 10 runs (286 atoms): 765 to 1,437 s each on 16 vCPUs (AMD EPYC, Intel Xeon).", "r²SCAN relaxation of the stack in the DFT code, 10 runs (376 atoms): 682 to 1,207 s each on 16 vCPUs (Intel Xeon)."]}